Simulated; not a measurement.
{"formula": "VCu6Zn5", "space_group": "Cmmm", "property": "electric field gradients and quadrupole couplings", "method": {"name": "r²SCAN", "program": "dft", "known_error": "In our tests on 74 crystals, none a known magnet or with a U, 83 quadrupole couplings lay typically 10% from the measured ones, but small ones can be far off, and in four salts with nearly degenerate d orbitals Fe's Mössbauer splittings were mostly 1.6 to 3 times too large."}, "notes": ["The gradients are for atoms at rest. Vzz is the tensor's principal value of largest size. A coupling is the size of eQVzz/h, for the isotope's tabulated quadrupole moment Q (Stone, IAEA, INDC(NDS)-0833, 2021). A site's number counts its element's sites in the structure's order.", "The gradients are those of the magnetic state, whose order, uneven filling of the orbitals or slight distortion can give a site a gradient or an asymmetry that the structure's symmetry forbids. Where it makes a site's atoms differ, the largest is given. An NQR line leaves out the hyperfine field of that order, which would split it.", "The remaining notes are on the crystal's structure and ground state.", "r²SCAN can give a metal moments that are too large, or that the real one lacks, and can choose the wrong order."], "caution": "Some of these results are doubtful; see the notes after them.", "values": {"sites": {"V": {"Vzz_1e21_V_per_m2": 0.9, "asymmetry": 0.36, "isotope": "51V", "quadrupole_coupling_size_MHz": 1.14, "highest_NQR_line_MHz": 0.24}, "Cu1": {"Vzz_1e21_V_per_m2": 1.2, "asymmetry": 0.82, "Vzz_axis": "along b", "isotope": "63Cu", "quadrupole_coupling_size_MHz": 6.41, "highest_NQR_line_MHz": 3.54}, "Cu2": {"Vzz_1e21_V_per_m2": -0.42, "asymmetry": 0.71, "Vzz_axis": "at 51° to its shortest bond (to Zn)", "isotope": "63Cu", "quadrupole_coupling_size_MHz": 2.24, "highest_NQR_line_MHz": 1.21}, "Zn1": {"Vzz_1e21_V_per_m2": -3.6, "asymmetry": 0.4, "isotope": "67Zn", "quadrupole_coupling_size_MHz": 10.6, "highest_NQR_line_MHz": 3.09}, "Zn2": {"Vzz_1e21_V_per_m2": 1.74, "asymmetry": 0.57, "isotope": "67Zn", "quadrupole_coupling_size_MHz": 5.12, "highest_NQR_line_MHz": 1.46}, "Zn3": {"Vzz_1e21_V_per_m2": 0.94, "asymmetry": 0.8, "isotope": "67Zn", "quadrupole_coupling_size_MHz": 2.77, "highest_NQR_line_MHz": 0.758}}}, "structure": {"cell": {"a": 4.093, "b": 12.234, "c": 6.051}, "sites": [["V", "2a", 0, 0, 0], ["Cu", "4l", 0, 0.5, 0.2569], ["Cu", "8n", 0, 0.1685, 0.2523], ["Zn", "2d", 0, 0, 0.5], ["Zn", "4i", 0, 0.3357, 0], ["Zn", "4j", 0, 0.3341, 0.5]], "relaxed_in": "r²SCAN", "starting_structure": "a calculated one from the Alexandria database"}, "ground_state": {"method": "r²SCAN", "program": "dft", "energy_above_hull_meV_per_atom": 50, "magnetic_order": "antiferromagnetic"}, "notes_on_the_results": {"notes": ["At Cu2, a coarser mesh of k-points changes the gradient by 10%.", "By Löwdin's projections, Cu1's d orbitals hold 9.78 electrons, and dxy + dx²−y² − (dxz + dyz)/2 − dz² is −0.01, with z along the axis of Vzz; Cu2's d orbitals hold 9.80 electrons, and dxy + dx²−y² − (dxz + dyz)/2 − dz² is 0.00, with z along the axis of Vzz. These counts move charge from anions to cations, so they compare only between sites with like neighbours, and to about 0.03 electron. A positive imbalance makes Vzz more positive, but uneven p orbitals, which aren't counted, often outweigh it.", "At V, Zn1, Zn2 and Zn3, a coarser mesh of k-points may change the gradient by up to a quarter, or by 0.04 × 10²¹ V/m² where it is small.", "Where the asymmetry is near 1, Vzz's sign and axis say little.", "The remaining notes are on the crystal's structure and ground state.", "In its magnetic order, a distortion strains the crystal by up to 0.3%, which is averaged out in the structure that is given."]}, "run_times": {"this_property": ["r²SCAN single point with electric field gradients, 2 runs (24 atoms, spin-polarised): 2.9 min (288 k-points) and 4.2 min (640 k-points) on 16 vCPUs (Intel Xeon).", "r²SCAN single point (24 atoms, 288 k-points, spin-polarised): 3.2 min on 16 vCPUs (Intel Xeon).", "Together these used 2.7 vCPU-hours."]}}